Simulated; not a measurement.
{"material": "Cr(110) on W-ended WC(0001) (tungsten carbide structure)", "family": "metal films on conducting carbides and nitrides", "design": {"metal": "Cr(110)", "substrate": "WC(0001):W"}, "interface": "Cr(110) on W-ended WC(0001) (tungsten carbide structure)", "metal_structure": "bcc", "model": "A clean film on a clean face, at 0 K. It is strained to a common cell with at least six of its atoms to a layer, and never to a smaller one or a multiple of that, even where the two lattices match, so it usually meets the face at many different sites. The work of adhesion is the work to part them, or twice the metal's surface energy if that is less. The contact angle follows from it by the Young–Dupré equation.", "method": "r²SCAN+rVV10 with PAW at 450 eV, in our DFT code. The learned potential PET-MAD searched for the face's reconstruction and the film's placing, and DFT relaxed the lowest that it found, with the ceramic's lower half held and the film's outer layers rigid. There is no dipole correction. Each material's crystal and surface energy, and an insulator's band edges, were calculated once beforehand, and aren't among this design's timed runs.", "check_against_measurements": {"summary": "The work of adhesion was compared with published wetting, mostly read at second hand (Samsonov 1980, Xiao 1996, Nicholas 1998, Frage 2002, and others). Nearly all is of liquid drops, whose works were divided by 0.78, the median ratio of the liquids' measured tensions to the calculated surface energies. Only six pairs on these crystals were scored, too few for a verdict. Changes between Ag, Cu, Co and Ni on TiN were 0.89 J/m² off, against 1.68 for predicting none. The one change of substrate was 2.7 J/m² off, against a single doubtful angle for Co on ZrN, so the least change is supported only for a change of metal. On TiN and TiC, Ag, Cu, Co and Sn came out 0.5 to 1.2 J/m² too high. Pairs that reacted in the laboratory or were disputed were left out, though some are allowed here, such as Co on TiC. The angle was not scored, and the height is unchecked. Those six are all on the rock salt structure. Two that were found later, Cu on Mo₂C and Ag on Ti₂SnC, were missed by 0.1 and 0.2 J/m². The second was calculated to wet fully, so its value is just twice silver's surface energy. The other structures are unchecked, as are films of Sb, Bi and compounds.", "properties": {"work of adhesion": {"bar": "missed, with an error in a change of 1.30 J/m² where at most 0.45 was allowed, on 4 independent changes where 8 were needed", "least_change_taken_as_resolved": "1.5 J/m²"}}}, "warnings": ["This method makes chromium far too magnetic, with 2.4 to 2.8 μB inside test films and a lattice constant of 2.945 Å in our DFT code, and 2.7 μB and 2.950 Å for the crystal in VASP, against a measured 0.62 μB and 2.884 Å (as quoted by Harris-Lee et al. 2021, arXiv:2103.02532). Held nonmagnetic, in cells of other strains, its surface energy was a quarter higher, and its work to part about 0.1 J/m² higher on three oxides and 1.0 higher on one nitride. So its values needn't be real chromium's.", "The pair was screened for reactions by a potential with no spin, which can miss this metal's."], "work_of_adhesion_J_per_m2": 4.89, "work_to_part_J_per_m2": 4.89, "work_to_part_before_sides_relax_J_per_m2": 5.05, "work_to_part_by_PET_MAD_J_per_m2": 5.99, "contact_angle_degrees": 56, "metal_surface_energy_J_per_m2": 3.13, "ceramic_surface_energy_mean_of_both_faces_J_per_m2": 5.39, "first_layer_above_highest_ceramic_atom_angstrom": 2.32, "first_layer_to_nearest_ceramic_atom": {"Cr–W": {"least_angstrom": 2.54, "mean_angstrom": 2.63}, "Cr–C": {"least_angstrom": 3.72, "mean_angstrom": 3.86}}, "area_angstrom2": 73.2, "film_principal_strains": [0.0073, -0.013], "angle_as_laid_between_film_shortest_in_plane_bond_and_face_shortest_repeat_degrees": 19.1, "k_mesh": [5, 2, 1], "structure_relaxed_by_PET_MAD": {"cell_angstrom": [[4.36, 2.517, 0.0], [-7.267, 12.586, 0.0], [0.0, 0.0, 26.054]], "elements": ["W", "W", "W", "W", "W", "W", "W", "W", "W", "W", "C", "C", "C", "C", "C", "C", "C", "C", "C", "C", "W", "W", "W", "W", "W", "W", "W", "W", "W", "W", "C", "C", "C", "C", "C", "C", "C", "C", "C", "C", "W", "W", "W", "W", "W", "W", "W", "W", "W", "W", "C", "C", "C", "C", "C", "C", "C", "C", "C", "C", "Cr", "Cr", "Cr", "Cr", "Cr", "Cr", "Cr", "Cr", "Cr", "Cr", "Cr", "Cr", "Cr", "Cr", "Cr", "Cr", "Cr", "Cr", "Cr", "Cr", "Cr", "Cr", "Cr", "Cr", "Cr", "Cr", "Cr", "Cr", "Cr", "Cr", "Cr", "Cr", "Cr", "Cr", "Cr", "Cr", "Cr", "Cr", "Cr", "Cr", "Cr", "Cr", "Cr", "Cr", "Cr", "Cr", "Cr", "Cr"], "positions_angstrom": [[-5.848, 10.128, 12.333], [-4.406, 12.533, 12.288], [-4.341, 7.583, 12.299], [-2.828, 10.035, 12.335], [-2.953, 4.981, 12.288], [-1.482, 7.538, 12.358], [-1.375, 2.483, 12.335], [-0.034, 5.093, 12.333], [-0.029, -0.013, 12.358], [1.472, 2.548, 12.299], [-1.445, 10.928, 10.907], [-4.345, 10.879, 10.911], [-0.017, 8.399, 10.91], [-2.894, 8.392, 10.889], [1.469, 5.845, 10.911], [-1.48, 5.872, 10.899], [2.919, 3.358, 10.889], [0.009, 3.376, 10.907], [-2.934, 13.424, 10.899], [1.436, 0.848, 10.91], [-5.815, 10.068, 9.476], [-4.364, 12.584, 9.47], [-4.36, 7.555, 9.468], [-2.903, 10.07, 9.474], [-2.911, 5.032, 9.47], [-1.455, 7.553, 9.477], [-1.45, 2.518, 9.474], [-0.001, 5.034, 9.476], [-0.001, 0.001, 9.477], [1.453, 2.52, 9.468], [-1.453, 10.908, 8.089], [-4.36, 10.908, 8.089], [0.0, 8.391, 8.089], [-2.907, 8.391, 8.089], [1.453, 5.874, 8.089], [-1.453, 5.874, 8.089], [2.907, 3.356, 8.089], [0.0, 3.356, 8.089], [-2.907, 13.425, 8.089], [1.453, 0.839, 8.089], [-1.456, 12.587, 6.59], [-4.363, 12.587, 6.59], [-0.003, 10.07, 6.59], [-2.91, 10.07, 6.59], [1.45, 7.553, 6.59], [-1.456, 7.553, 6.59], [2.904, 5.036, 6.59], [-0.003, 5.036, 6.59], [4.357, 2.518, 6.59], [1.45, 2.518, 6.59], [-1.46, 10.909, 5.5], [-4.367, 10.909, 5.5], [-0.007, 8.392, 5.5], [-2.913, 8.392, 5.5], [1.447, 5.874, 5.5], [-1.46, 5.874, 5.5], [2.9, 3.357, 5.5], [-0.007, 3.357, 5.5], [-2.913, 13.426, 5.5], [1.447, 0.84, 5.5], [-0.79, 9.35, 14.56], [2.052, 8.189, 14.564], [0.829, 13.255, 14.578], [-4.358, 15.67, 14.556], [-1.656, 14.441, 14.588], [-2.603, 19.298, 14.595], [1.456, 10.635, 14.556], [-0.202, 6.889, 14.588], [-1.149, 11.747, 14.595], [-2.244, 16.902, 14.56], [-3.761, 13.224, 14.564], [-4.985, 18.29, 14.578], [0.13, 11.251, 16.512], [2.786, 10.02, 16.527], [-2.527, 12.528, 16.533], [-3.547, 17.549, 16.536], [-0.847, 16.312, 16.535], [-6.202, 18.834, 16.503], [0.606, 8.76, 16.535], [-3.98, 20.079, 16.533], [-2.094, 9.997, 16.536], [-3.028, 15.054, 16.527], [-0.388, 13.8, 16.503], [-5.683, 16.285, 16.512], [-0.733, 9.38, 18.471], [1.932, 8.121, 18.471], [0.963, 13.156, 18.471], [-4.366, 15.673, 18.471], [-1.702, 14.414, 18.471], [-2.671, 19.449, 18.471], [1.447, 10.638, 18.471], [-0.248, 6.862, 18.471], [-1.217, 11.897, 18.471], [-2.186, 16.932, 18.471], [-3.882, 13.156, 18.471], [-4.851, 18.19, 18.471], [0.115, 11.268, 20.553], [2.779, 10.009, 20.553], [-2.55, 12.526, 20.553], [-3.518, 17.561, 20.553], [-0.854, 16.302, 20.553], [-6.183, 18.82, 20.553], [0.599, 8.75, 20.554], [-4.003, 20.078, 20.554], [-2.065, 10.009, 20.554], [-3.034, 15.044, 20.554], [-0.369, 13.785, 20.554], [-5.698, 16.302, 20.554]]}, "structure_relaxed_by_DFT": {"cell_angstrom": [[4.36, 2.517, 0.0], [-7.267, 12.586, 0.0], [0.0, 0.0, 26.054]], "elements": ["W", "W", "W", "W", "W", "W", "W", "W", "W", "W", "C", "C", "C", "C", "C", "C", "C", "C", "C", "C", "W", "W", "W", "W", "W", "W", "W", "W", "W", "W", "C", "C", "C", "C", "C", "C", "C", "C", "C", "C", "W", "W", "W", "W", "W", "W", "W", "W", "W", "W", "C", "C", "C", "C", "C", "C", "C", "C", "C", "C", "Cr", "Cr", "Cr", "Cr", "Cr", "Cr", "Cr", "Cr", "Cr", "Cr", "Cr", "Cr", "Cr", "Cr", "Cr", "Cr", "Cr", "Cr", "Cr", "Cr", "Cr", "Cr", "Cr", "Cr", "Cr", "Cr", "Cr", "Cr", "Cr", "Cr", "Cr", "Cr", "Cr", "Cr", "Cr", "Cr", "Cr", "Cr", "Cr", "Cr", "Cr", "Cr", "Cr", "Cr", "Cr", "Cr", "Cr", "Cr"], "positions_angstrom": [[-5.811, 10.12, 12.295], [-4.397, 12.536, 12.28], [-4.34, 7.582, 12.277], [-2.825, 10.049, 12.288], [-2.943, 4.984, 12.28], [-1.484, 7.548, 12.319], [-1.372, 2.497, 12.288], [0.003, 5.085, 12.295], [-0.031, -0.004, 12.319], [1.474, 2.548, 12.277], [-1.432, 10.937, 10.908], [-4.332, 10.89, 10.918], [-0.013, 8.399, 10.924], [-2.904, 8.389, 10.903], [1.481, 5.855, 10.918], [-1.479, 5.867, 10.923], [2.909, 3.354, 10.903], [0.022, 3.385, 10.908], [-2.932, 13.419, 10.923], [1.44, 0.847, 10.924], [-5.811, 10.071, 9.467], [-4.359, 12.586, 9.463], [-4.359, 7.552, 9.46], [-2.901, 10.071, 9.464], [-2.906, 5.034, 9.463], [-1.453, 7.55, 9.47], [-1.448, 2.519, 9.464], [0.002, 5.036, 9.467], [0.0, -0.002, 9.47], [1.455, 2.518, 9.46], [-1.453, 10.908, 8.089], [-4.36, 10.908, 8.089], [0.0, 8.391, 8.089], [-2.907, 8.391, 8.089], [1.453, 5.874, 8.089], [-1.453, 5.874, 8.089], [2.907, 3.356, 8.089], [0.0, 3.356, 8.089], [-2.907, 13.425, 8.089], [1.453, 0.839, 8.089], [-1.456, 12.587, 6.59], [-4.363, 12.587, 6.59], [-0.003, 10.07, 6.59], [-2.91, 10.07, 6.59], [1.45, 7.553, 6.59], [-1.456, 7.553, 6.59], [2.904, 5.036, 6.59], [-0.003, 5.036, 6.59], [4.357, 2.518, 6.59], [1.45, 2.518, 6.59], [-1.46, 10.909, 5.5], [-4.367, 10.909, 5.5], [-0.007, 8.392, 5.5], [-2.913, 8.392, 5.5], [1.447, 5.874, 5.5], [-1.46, 5.874, 5.5], [2.9, 3.357, 5.5], [-0.007, 3.357, 5.5], [-2.913, 13.426, 5.5], [1.447, 0.84, 5.5], [-0.792, 9.316, 14.651], [1.989, 8.201, 14.654], [0.772, 13.225, 14.62], [-4.422, 15.699, 14.616], [-1.671, 14.422, 14.642], [-2.723, 19.293, 14.674], [1.391, 10.665, 14.616], [-0.218, 6.87, 14.642], [-1.27, 11.742, 14.674], [-2.245, 16.868, 14.652], [-3.825, 13.235, 14.654], [-5.041, 18.259, 14.62], [0.074, 11.25, 16.736], [2.75, 10.007, 16.745], [-2.586, 12.516, 16.737], [-3.572, 17.534, 16.743], [-0.883, 16.304, 16.733], [-6.224, 18.812, 16.741], [0.57, 8.752, 16.733], [-4.039, 20.068, 16.737], [-2.119, 9.982, 16.743], [-3.064, 15.042, 16.745], [-0.411, 13.778, 16.741], [-5.739, 16.285, 16.736], [-0.768, 9.371, 18.829], [1.896, 8.112, 18.829], [0.928, 13.147, 18.829], [-4.401, 15.664, 18.829], [-1.737, 14.405, 18.829], [-2.706, 19.44, 18.829], [1.412, 10.629, 18.829], [-0.283, 6.854, 18.829], [-1.252, 11.888, 18.829], [-2.221, 16.923, 18.829], [-3.917, 13.147, 18.829], [-4.886, 18.181, 18.829], [0.08, 11.259, 20.911], [2.744, 10.0, 20.911], [-2.585, 12.517, 20.911], [-3.554, 17.552, 20.911], [-0.889, 16.293, 20.911], [-6.218, 18.811, 20.911], [0.564, 8.742, 20.911], [-4.038, 20.069, 20.911], [-2.1, 10.0, 20.911], [-3.069, 15.035, 20.911], [-0.404, 13.776, 20.911], [-5.734, 16.293, 20.911]]}, "run_times": ["search of a film's placings with PET-MAD (108 atoms): 49 s on 16 vCPUs (AMD EPYC).", "r²SCAN+rVV10 relaxation of a slab in our DFT code (108 atoms): 708 s on 60 vCPUs (AMD EPYC).", "r²SCAN+rVV10 relaxation of a slab in our DFT code, 5 runs (48 to 60 atoms): 51 to 347 s each on 16 vCPUs (AMD EPYC, Intel Xeon)."]}